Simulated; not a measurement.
{"formula": "C5H11GdO8", "space_group": "P2_1/m", "property": "magnetocrystalline anisotropy and orbital moments", "method": {"name": "r²SCAN with spin–orbit coupling, in the projected form, by second variation, and then self-consistently", "program": "dft", "known_error": "On insulators of Gd and Eu in our tests, the results that passed our checks missed the measured anisotropy by up to 0.4 meV for each such atom. r²SCAN has no unique form for spins that can tilt. On 60 random magnets with small cells, in the DFT code but with older PAW data and coarser k-meshes, the spin–orbit part in its multicollinear form, which we trust less, differed from the projected form's by a median of 21%, and had the other sign for 6."}, "notes": ["These values belong to the calculated collinear order, which may well not be the real one, and another order would have others.", "A half-filled f shell has next to no orbital moment, so its own anisotropy is small. In our tests on gadolinium and on compounds of it and of europium, the results that passed our checks missed the measured anisotropy by up to 0.4 meV for each such atom in insulators, in r²SCAN, and by up to 1.8 in metals, in PBEsol.", "The anisotropy is for 0 K, and includes the dipolar energy. We haven't tested the orbital moments against measurements.", "The remaining notes are on the crystal's structure and ground state.", "The gap in r²SCAN+rVV10 is typically 20 to 30% too narrow, by our tests.", "r²SCAN+rVV10 can choose the wrong magnetic order, or give one to a crystal that really has none."], "caution": "Some of these results are doubtful; see the notes after them.", "structure": {"cell": {"a": 7.668, "b": 6.57, "c": 9.851, "beta": 109.73}, "sites": [["Gd", "2e", -0.0088, 0.25, 0.2507], ["H", "2e", 0.3922, 0.25, 0.9645], ["H", "2e", 0.4132, 0.25, 0.74], ["H", "2e", 0.8918, 0.25, 0.7213], ["H", "4f", 0.2193, 0.6283, 0.5536], ["H", "4f", 0.21, 0.6283, 0.0563], ["H", "4f", 0.4567, 0.6135, 0.3478], ["H", "4f", 0.4743, 0.6138, 0.8805], ["C", "2e", 0.0448, 0.25, 0.7574], ["C", "2e", 0.2783, 0.25, 0.1306], ["C", "2e", 0.293, 0.25, 0.5148], ["C", "2e", 0.4425, 0.25, 0.0823], ["C", "2e", 0.4607, 0.25, 0.6471], ["O", "2e", 0.7987, 0.25, 0.3939], ["O", "2e", 0.8037, 0.25, 0.0053], ["O", "4f", 0.1266, 0.0813, 0.7769], ["O", "4f", 0.207, 0.0834, 0.1519], ["O", "4f", 0.2201, 0.0835, 0.457]], "relaxed_in": "r²SCAN+rVV10", "starting_structure": "a measured one from the Crystallography Open Database"}, "values": {"anisotropy_constant_MJ_per_m3": 0.056, "anisotropy_energy_meV_per_magnetic_atom": 0.082, "easy_axis": "b", "hard_axis": "[1 0 0.29]", "direction_is_clear_of_the_known_error": false, "spin_magnetisation_T": 0.35, "orbital_moments_μB": {"spins along b": {"Gd": 0.015}, "spins along [−0.05 0 1]": {"Gd": 0.014}}}, "ground_state": {"method": "r²SCAN+rVV10", "program": "dft", "energy_above_hull_meV_per_atom": 74, "magnetic_order": "ferromagnetic", "kind_of_order_is_decided_in_this_method": false}, "notes_on_the_results": {"notes": ["Spin–orbit coupling is added to the collinear state by second variation, and then self-consistently. In r²SCAN the spin moments within atomic spheres are Gd 6.88 μB. Without spin–orbit coupling, and on a rough k-mesh, the gap is about 5.1 eV. With the coupling, the narrowest in the self-consistent runs is 4.94 eV.", "The easiest direction comes out as b. Spins along [−0.05 0 1] cost 0.082 meV per magnetic atom more, and along [1 0 0.29], the hardest, 0.111. The barrier between the first two is K = 0.056 MJ/m³. K is less than semilocal functionals can miss by for half-filled f shells, so which direction is easier isn't settled.", "In meV per magnetic atom, the energy along [−0.05 0 1] less that along b is made of +0.089 from spin–orbit coupling in second variation, −0.003 from making it self-consistent and −0.004 from the dipolar fields between the atoms (without a sample's shape). Half the change in each element's spin–orbit energy is Gd +0.079, H +0.000, C +0.000, O +0.009. That splits what two elements cause together equally between them, and would add up to the first part if second order were exact.", "Orbital moments are means over a site's atoms, projected on orthogonalised (Löwdin) atomic orbitals, in second variation, and positive where parallel to the atom's spin.", "The anisotropy field 2|K|/M would be 0.40 T and the hardness 0.76, but no field, magnetic hardness or energy product is given as a value, since K's sign isn't settled.", "The dipolar part is summed over the spin density of the run without spin–orbit coupling. It leaves out each atom's field on itself, taking an atom to be all the points that lie nearest to it. With touching spheres as the atoms, it would be −0.005 meV per magnetic atom, in place of −0.004.", "In its projected form, r²SCAN sees the spin density only along the direction that is being tested, so a tilt of the spins away from that direction has no exchange field.", "The finest k-mesh has 192 points, with a smearing of 0.05 eV. The directions are compared by their free energies at that smearing. The PAW data and the cutoff, of 594 eV, are the defaults of the DFT code.", "The remaining notes are on the crystal's structure and ground state.", "Its volume ends 5% smaller than in the measured structure from which it began. The calculation leaves out thermal and zero-point expansion.", "The magnetic order is undecided, since the lowest states are too close to rank with confidence."]}, "run_times": {"this_property": ["r²SCAN single point (50 atoms, 24 k-points, spin-polarised): 24 s on 16 vCPUs (Intel Xeon).", "NumPy and SciPy, dipolar sum over the spin density: 53 s on 16 vCPUs (Intel Xeon).", "r²SCAN single point with force-theorem magnetic anisotropy, continued from the converged state, 2 runs (50 atoms, 24 k-points, spin-polarised): 56 s and 2.4 min (192-point k-mesh for the non-self-consistent bands) on 16 vCPUs (Intel Xeon).", "r²SCAN+SOC single point, 4 runs (50 atoms, 192 k-points, non-collinear): 4.1 to 4.3 min each on 16 vCPUs (Intel Xeon), summing to 17 min.", "Together these used 5.7 vCPU-hours."]}}